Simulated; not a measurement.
{"formula": "KAgBr4", "space_group": "C2/c", "property": "relaxed structure and formation energy", "method": {"name": "r²SCAN+rVV10", "program": "dft"}, "notes": ["A learned potential took the relaxation's first steps, and DFT finished it. No distortion of lower symmetry was looked for, except any that an order of spins or orbitals brings, so the crystal may be unstable against one.", "The hull is built from a list of measured and predicted phases of these elements, in the same method. Most of those were relaxed by a learned potential and then loosely by DFT, which in a few left the potential's cell as it was.", "In our tests the cohesive energies of 22 transition metals missed by 0.4 eV per atom on average, and a compound carries its elements' errors in proportion.", "A label such as Br1 counts that element's sites, in the structure's order.", "The formation energy is relative to bcc K, fcc Ag and solid Br₂."], "caution": "Some of these results are doubtful; see the notes after them.", "values": {"formation_energy_eV_per_atom": -0.792, "energy_above_hull_meV_per_atom": 53, "cohesive_energy_eV_per_atom": 2.46, "band_gap_eV": 0.85, "gap_is_direct": false, "least_direct_gap_eV": 0.89, "density_g_per_cm3": 4.2, "volume_Å3_per_atom": 30.72, "magnetic_order": "none", "dimensions_of_bonding": 3, "is_polar": false, "nearest_neighbours_Å": {"Ag–Br": 2.45, "K–Br": 3.4}, "neighbours": {"K": "10 Br at 3.40 to 3.92 Å [2 more Br at 4.66 Å]", "Ag": "6 Br (2 at 2.45, 2 at 2.50 and 2 at 3.49 Å) [AgBr₄ square]", "Br1": "1 Ag at 2.45 Å and 3 K (2 at 3.40 and 1 at 3.44 Å)", "Br2": "2 Ag at 2.50 and 3.49 Å and 2 K at 3.51 and 3.92 Å"}, "lowest_mixture_of_other_formulas": [{"formula": "KBr3", "space_group": "Pnma", "share_of_atoms": 0.5, "formation_energy_eV_per_atom": -1.036, "structure_is_by_analogy": true}, {"formula": "Ag3Br4", "space_group": "C2/m", "share_of_atoms": 0.292, "formation_energy_eV_per_atom": -0.397, "structure_is_by_analogy": true}, {"formula": "KAgBr3", "space_group": "Pnma", "share_of_atoms": 0.208, "formation_energy_eV_per_atom": -1.013, "structure_is_from": "Alexandria"}], "energy_above_that_mixture_meV_per_atom": 53}, "structure": {"cell": {"a": 13.133, "b": 5.808, "c": 9.894, "beta": 102.32}, "sites": [["K", "4e", 0, 0.2604, 0.25], ["Ag", "4c", 0.25, 0.25, 0], ["Br", "8f", 0.059, 0.2437, 0.9322], ["Br", "8f", 0.2395, 0.4211, 0.6588]], "relaxed_in": "r²SCAN+rVV10", "before_relaxation": {"source": "a calculated one, made by putting other elements into a structure from the Materials Project or the Crystallography Open Database and relaxing it with the learned potential PET-OMat", "space_group": "C2/c", "cell": {"a": 13.516, "b": 5.964, "c": 10.561, "beta": 101.32}, "sites": [["K", "4e", 0, 0.2487, 0.25], ["Ag", "4c", 0.25, 0.25, 0], ["Br", "8f", 0.0634, 0.2528, 0.9346], ["Br", "8f", 0.241, 0.4417, 0.6585]]}}, "notes_on_the_results": {"notes": ["Through its 6 Br, Ag shares corners with 4 Ag (Ag–Br–Ag 146°). That count leaves out K.", "Another structure of this formula, one built by analogy with a form of KAuBr₄, in space group P2_1/c, lies 7 meV per atom below the crystal. That structure has a formation energy of −0.799 eV per atom and 30.7 Å³ per atom, and is listed with 24 atoms in its primitive cell. On its own mesh of k-points, that structure's gap is 0.3 eV in r²SCAN+rVV10 (a full calculation, which looks between those k-points, may find it up to 1 eV narrower, or closed).", "No lower state came from starting with parallel or opposed spins.", "The band gap is indirect, from a point near k = (0.33, 0.4, 0.22) to the zone-boundary point k = (1, 0, 0). The least direct gap lies at the zone-boundary point k = (1, 0, 0). Here k is in the reciprocal axes of the conventional cell.", "At its size, the gap in r²SCAN+rVV10 is typically 20 to 40% too narrow, by our tests, and can be under half the real one."], "on_the_method": {"known_error": "On compounds with a large volume per atom in our tests, it missed measured formation enthalpies by 0.06 eV per atom and volumes by 1.7% on average. Its competing phases and elements may have used any of our builds. Put on one zero, their energies agreed within 0.13 meV per atom in nine of ten, but about one magnetic run in fifty ended in another state."}}, "run_times": {"relaxation_and_ground_state": ["The learned potential PET-MAD, first guess at the structure, which DFT may not use (12 atoms): 19 s on 4 vCPUs (AMD EPYC).", "r²SCAN+rVV10 single point, 2 runs (12 atoms): 9 s (30 k-points, light settings) and 20 s (24 k-points, spin-polarised) on 4 vCPUs (Intel Xeon).", "r²SCAN+rVV10 single point, 3 runs (12 atoms): from 5 s (30 k-points, spin-polarised, light settings) to 12 s (108 k-points) on 16 vCPUs (Intel Xeon), summing to 24 s.", "r²SCAN+rVV10 relaxation (12 atoms, 60 k-points, 7 steps): 15 s on 16 vCPUs (Intel Xeon).", "r²SCAN+rVV10 single point with band energies, 2 runs (12 atoms, 72 k-points): 13 s (bands at 36 k-points) and 15 s (bands at 118 k-points) on 16 vCPUs (Intel Xeon).", "Together these used 21 vCPU-minutes."]}}